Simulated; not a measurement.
{"formula": "C14H12BBrN2O2", "space_group": "C2/m", "property": "Bader charges", "method": {"name": "r²SCAN+rVV10, with Bader's analysis of the density", "program": "our DFT code", "known_error": "In our tests on over 100 crystals, our DFT code's and VASP's mean charges of an element differed by 0.01 e in the median, and by about 0.3 e at most, in perchlorates, where our DFT code's match a calculation with all the electrons."}, "notes": ["Sites are numbered by element in the order of the structure's list, and are given only where an element's atoms differ by 0.05 e or more.", "A Bader charge is not an oxidation state: in a salt it's usually smaller, and in an alloy it also counts how the atoms share the space.", "Our own script averages the atoms' charges, and gives any maximum of the density on a bond between two like atoms of a non-metal or metalloid to those atoms.", "The remaining notes are on the crystal's structure and ground state.", "In a crystal of molecules, the gap in r²SCAN+rVV10 was typically 35 to 45% narrower than by G₀W₀ in our tests."], "caution": "The crystal's structure or ground state is in some doubt; see the notes after the results.", "values": {"mean_charges_e": {"C": 0.1, "H": 0.17, "B": 2.3, "O": -1.47, "N": -1.32, "Br": -0.11}, "charges_of_unlike_sites_e": {"C1": 0.01, "C2": 1.05, "C3": -0.61, "C4": -0.14, "C5": -0.02, "C6": 0.0, "C7": 0.61, "C8": 0.0, "C9": -0.05, "H1": 0.06, "H2": 0.09, "H3": 0.08, "H4": 0.09, "H5": 0.63, "H6": 0.06}, "mean_basin_volumes_Å3": {"C": 10.7, "H": 5.8, "B": 2.2, "O": 19.0, "N": 14.2, "Br": 35.6}}, "structure": {"cell": {"a": 11.872, "b": 11.597, "c": 9.624, "beta": 97.75}, "sites": [["C", "4i", 0.0744, 0, 0.2242], ["C", "4i", 0.1228, 0, 0.0968], ["C", "4i", 0.2908, 0, 0.5711], ["C", "4i", 0.3742, 0, 0.3142], ["C", "8j", 0.0514, 0.1075, 0.2828], ["C", "8j", 0.0768, 0.2066, 0.2163], ["C", "8j", 0.1243, 0.1977, 0.0905], ["C", "8j", 0.1463, 0.3952, 0.6243], ["C", "8j", 0.1878, 0.3969, 0.4959], ["H", "8j", 0.0133, 0.1099, 0.3791], ["H", "8j", 0.0616, 0.2912, 0.2571], ["H", "8j", 0.1332, 0.3143, 0.6763], ["H", "8j", 0.1438, 0.2756, 0.0357], ["H", "8j", 0.195, 0.0986, 0.8665], ["H", "8j", 0.2045, 0.316, 0.4461], ["B", "4i", 0.2434, 0, 0.716], ["O", "8j", 0.2231, 0.104, 0.7739], ["N", "8j", 0.1464, 0.099, 0.0319], ["Br", "4i", 0.4313, 0, 0.1383]], "relaxed_in": "r²SCAN+rVV10", "starting_structure": "a measured one from the Crystallography Open Database"}, "ground_state": {"method": "r²SCAN+rVV10", "program": "our DFT code", "energy_above_hull_meV_per_atom": 248, "magnetic_order": "none"}, "notes_on_the_results": {"notes": ["The remaining notes are on the crystal's structure and ground state.", "Its volume ends 8% smaller and its cell's a ends 6% shorter than in the measured structure from which it began. The calculation leaves out thermal and zero-point expansion."]}, "run_times": {"this_property": ["Our DFT code, r²SCAN+rVV10 single point with Bader charges (64 atoms, 75 k-points): 46 s on 16 vCPUs (Intel Xeon)."]}}